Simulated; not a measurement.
{"material": "amorphous Zr₉₀La₁₀ oxide", "nominal_atomic_percent": {"La": 3.39, "O": 66.1, "Zr": 30.51}, "how_its_cells_were_made": "The learned potential PET-MAD-S 1.6 cooled 6 melts of about 100 atoms (starting temperature 3800 to 4100 K) at 86 to 250 K/ps, with its pressure corrected to DFT's, to 45% of their starting temperature, and then to 300 K in a few ps. VASP, in r²SCAN+rVV10 without spin, then relaxed each glass's atoms and volume at 0 K. Springs kept the hot anions from pairing. So fast a quench leaves more disorder than a real glass has, and the composition may really crystallise or unmix.", "cell": "Number 1 of 6. One cell's values scatter about the glass's.", "atoms_in_the_cell": {"La": 4, "O": 66, "Zr": 30}, "structure": {"method": "A learned potential's quench, last relaxed in r²SCAN+rVV10 by our DFT code.", "cubic_cell_side_angstrom": 10.872, "positions_angstrom": {"La": [[0.0, 3.37, 4.16], [9.8, 5.37, 0.8], [1.92, 6.68, 2.59], [0.68, 3.22, 8.33]], "O": [[5.85, 2.74, 4.07], [3.2, 1.72, 2.19], [8.62, 5.0, 7.9], [7.21, 8.44, 4.1], [5.26, 5.11, 3.11], [2.75, 6.28, 8.38], [4.9, 0.92, 9.45], [0.73, 1.89, 6.18], [0.65, 0.76, 3.83], [7.03, 10.25, 8.47], [8.58, 6.77, 5.65], [5.65, 8.79, 6.49], [2.15, 2.55, 10.36], [3.34, 5.66, 5.88], [3.67, 10.74, 4.71], [3.86, 7.54, 3.98], [10.85, 0.04, 0.96], [8.98, 3.41, 2.23], [7.89, 7.85, 7.87], [5.33, 0.23, 1.8], [1.94, 9.36, 2.82], [3.23, 7.45, 0.53], [0.17, 7.64, 7.33], [9.02, 7.33, 10.21], [1.44, 5.13, 0.69], [9.92, 3.27, 10.42], [8.09, 1.48, 10.12], [6.06, 3.21, 9.55], [1.18, 7.42, 4.74], [9.18, 1.71, 4.66], [1.36, 10.21, 5.87], [5.55, 8.54, 2.17], [5.27, 4.01, 6.33], [8.15, 0.06, 6.32], [6.6, 9.89, 0.22], [3.04, 2.38, 7.78], [9.54, 2.15, 8.06], [7.86, 3.96, 4.86], [0.37, 7.35, 0.97], [3.37, 2.43, 4.83], [5.66, 5.77, 8.33], [0.98, 8.53, 9.7], [7.23, 2.87, 7.27], [0.62, 2.49, 1.84], [0.94, 0.42, 8.92], [10.19, 10.08, 7.32], [2.48, 4.41, 3.23], [2.86, 8.22, 6.73], [6.1, 7.19, 10.83], [7.69, 4.82, 10.63], [2.99, 10.41, 0.31], [5.38, 1.09, 6.62], [9.09, 9.78, 9.89], [8.07, 0.72, 1.67], [10.44, 5.81, 3.19], [0.5, 4.68, 6.3], [4.09, 4.57, 0.36], [6.58, 0.25, 4.09], [3.08, 10.61, 7.8], [7.67, 6.07, 2.83], [9.51, 9.19, 4.75], [8.92, 8.69, 2.0], [6.26, 2.88, 1.39], [0.13, 5.62, 9.3], [5.89, 6.41, 5.58], [4.88, 8.75, 9.21]], "Zr": [[9.67, 1.87, 1.01], [6.29, 1.27, 0.24], [10.28, 0.1, 5.36], [7.15, 9.94, 2.43], [9.59, 6.72, 8.33], [7.75, 8.83, 6.06], [10.27, 8.99, 0.43], [2.57, 3.55, 1.23], [1.6, 0.39, 2.15], [2.63, 8.97, 4.71], [2.54, 1.13, 6.13], [5.1, 2.7, 7.82], [9.2, 7.28, 3.76], [7.1, 4.01, 2.84], [2.77, 0.83, 9.66], [1.19, 9.48, 7.88], [5.14, 10.23, 7.8], [8.88, 0.29, 8.42], [7.33, 1.79, 5.4], [5.78, 7.07, 3.53], [7.29, 8.52, 9.78], [4.52, 8.96, 0.42], [1.49, 6.36, 6.43], [4.11, 4.28, 4.6], [4.73, 1.12, 3.52], [4.5, 6.94, 7.12], [5.73, 5.28, 10.34], [7.21, 5.05, 6.38], [1.8, 6.67, 10.13], [8.16, 3.37, 9.18]]}}, "density": {"method": "The volume that VASP's r²SCAN+rVV10 gave after the learned potential's quench.", "known_error": "It was 4% from the measured density (root mean square) in 45 oxide glasses and dense films.", "g_per_cm3": 5.62}, "thermal_conductivity": {"method": "Calculated by the harmonic theory of Allen and Feldman, in r²SCAN+rVV10 without spin, by our plane-wave PAW DFT code. That relaxed the cell's atoms again at its volume, to 0.003 eV/Å, and found its force constants by perturbation theory, at 500 eV and Γ. They were interpolated to 4×4×4 wavevectors, with the long-ranged forces of the Born charges. A mode's diffusivity sums its couplings to the others by the heat flux, and we gave that sum's delta function a Gaussian's standard deviation of 1.1 meV, which is four spacings of the lower half of the modes. The modes have Bose–Einstein statistics, and the structure is frozen at every temperature. Anharmonicity, the long free paths of sound waves, any electrons' heat and a film's interfaces are left out.", "known_error": "It usually reads low, and it failed its check on films. For about 55 bulk oxide glasses at room temperature, it gave a median 0.8 of the measured value, and 0.65 to 1.1 for eight in ten. About a quarter of those were measured as diffusivities, which we multiplied by our own heat capacities. For 19 oxide and nitride films the median was 0.8 too, but that range was 0.5 to 1.6, and it predicted the changes between one laboratory's films no better than assuming none. In–Zn and In–Ga–Zn oxides read 0.45 to 0.75, and no oxide of Hf or Zr could be checked. Other temperatures are nearly unchecked, and the cold values can be much lower still, as Si₃N₄'s was at 100 K.", "cautions": ["Some of these results are doubtful; see the notes after them."], "at_300_k_w_per_m_k": 1.01, "along_x_y_and_z_at_300_k_w_per_m_k": [0.96, 1.07, 1.0], "by_temperature_w_per_m_k": {"100 K": 0.492, "150 K": 0.699, "200 K": 0.843, "250 K": 0.942, "300 K": 1.01, "400 K": 1.09, "500 K": 1.14, "600 K": 1.17}, "notes_on_the_results": {"cautions": ["In this cell, the Bragg reflections are near or over our limit for a glass, so there may be some crystalline order."]}}, "dielectric_response": {"method": "Perturbation theory in r²SCAN+rVV10 by our DFT code, on a shifted 2×2×2 mesh, with the ions' part from the harmonic modes at Γ. One soft mode can dominate that part in a cell.", "known_error": "These weren't themselves checked against measurements. In 356 oxide cells both constants were a median 2% above those of a method in VASP, whose static constant erred by about 25% against measured oxides. That one was 1.6 to 1.8 times too high for five of nine films with much La or Zr, and only 0.4 to 0.6 of the four highest measured constants, those of Nb₂O₅, SrTa₂O₆, LaLuO₃ and a bismuth borate.", "electronic_dielectric_constant": 4.69, "static_dielectric_constant": 27.0, "mean_born_charges_e": {"La": 4.41, "O": -2.63, "Zr": 5.19}}, "notes_on_the_results": {"remarks": ["1 of the 6 melts showed Bragg peaks at first, and ended amorphous only when cooled again, faster."]}, "run_times": ["r²SCAN+rVV10 relaxation, perturbation theory with a field and Allen–Feldman sums in our DFT code (100 atoms): 624 s on 16 vCPUs (AMD EPYC)."]}